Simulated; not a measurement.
{"formula": "Na2Mn2Fe(PO4)3", "space_group": "C2", "property": "orbital make-up of the electronic states", "method": {"name": "r²SCAN+U (U = 1.7 eV on Mn and 2.5 eV on Fe), with Löwdin's projections of the states", "program": "our DFT code", "known_error": "In our tests on eleven compounds of Cr to Ni, VASP's U, which acts on other orbitals than our DFT code's, gave the d states 1 to 9 points more of the valence edge, in one made the lowest empty state another band's, and moved the d states' centre up by up to 0.4 eV and the anion's p down by up to 0.6 in the five where those were compared, while another choice of orbitals often changes a share by 10 to 60% of itself."}, "notes": ["Our DFT code projects the states on free atoms' orbitals, made orthogonal by Löwdin's method, and our own script averages over energy, so counts and shares are approximate.", "A shell's centre is the mean energy of the middle 80% of its filled states, over all its element's atoms, and its marks are the means around their 10% and 90% points. Its count includes its share of the bonds, so a formally empty shell has one too.", "What a shell has below the lowest energy that is counted, as in the 2s bands of N, O and F, is left out, so its count can be short.", "Energies are from the valence-band top, and states are counted down to −12 eV. A shell may have gaps between its marks, so its centre is a mean and needn't be a level. Weight in a distant band can pull a mark far out, and the centre too.", "The U lowers the filled states of the shell that it acts on and raises the empty ones, so these figures depend on its size.", "The shares of the highest filled and the lowest empty state are means over any states that are degenerate with them. Those within 0.3 eV can differ, since a flatter band nearby can outweigh that state.", "The rest of the states lies in shells that aren't named, such as most elements' outer s, or in no orbital, as between the atoms. Most metals' empty p shells aren't projected on, so their neighbours' counts and shares take in part of that weight.", "The remaining notes are on the crystal's structure and ground state.", "In our tests on oxides, the gap in r²SCAN with a U missed measured ones by 0.5 eV on average, and was about as often too wide as too narrow.", "r²SCAN+U can choose the wrong magnetic order, or give one to a crystal that really has none."], "structure": {"cell": {"a": 11.999, "b": 12.61, "c": 6.527, "beta": 114.4}, "sites": [["Na", "2a", 0, 0, 0], ["Na", "2b", 0, 0.0463, 0.5], ["Na", "4c", 0, 0.5141, 0.2493], ["Mn", "2a", 0, 0.2832, 0], ["Mn", "2b", 0, 0.7423, 0.5], ["Mn", "4c", 0.2205, 0.1668, 0.8928], ["Fe", "4c", 0.2222, 0.8544, 0.3842], ["P", "2a", 0, 0.7288, 0], ["P", "2b", 0, 0.3023, 0.5], ["P", "4c", 0.2339, 0.9038, 0.8744], ["P", "4c", 0.2354, 0.1205, 0.3794], ["O", "4c", 0.0387, 0.2325, 0.711], ["O", "4c", 0.0487, 0.8019, 0.2135], ["O", "4c", 0.0945, 0.6559, 0.9758], ["O", "4c", 0.102, 0.3782, 0.5033], ["O", "4c", 0.1298, 0.6108, 0.5767], ["O", "4c", 0.1305, 0.4179, 0.0746], ["O", "4c", 0.1549, 0.1699, 0.1488], ["O", "4c", 0.1618, 0.0074, 0.8454], ["O", "4c", 0.1705, 0.8408, 0.6479], ["O", "4c", 0.178, 0.0092, 0.3787], ["O", "4c", 0.2227, 0.8406, 0.0684], ["O", "4c", 0.2251, 0.1913, 0.5649]], "relaxed_in": "r²SCAN+U (U = 1.7 eV on Mn and 2.5 eV on Fe)", "starting_structure": "a calculated one from the Materials Project"}, "values": {"filled_shells": {"Mn 3d": {"electrons_per_atom": 5.2, "centre_eV": -2.53, "lower_mark_eV": -5.3, "upper_mark_eV": -0.6}, "Fe 3d": {"electrons_per_atom": 5.6, "centre_eV": -7.42, "lower_mark_eV": -9.2, "upper_mark_eV": -3.6}, "P 3p": {"electrons_per_atom": 1.0, "centre_eV": -6.67, "lower_mark_eV": -8.0, "upper_mark_eV": -4.1}, "O 2p": {"electrons_per_atom": 5.1, "centre_eV": -4.46, "lower_mark_eV": -7.9, "upper_mark_eV": -2.1}}, "shares_within_0.3_eV_of_the_valence_band_top_percent": {"Mn 3d": 55, "O 2p": 38, "Fe 3d": 2, "P 3p": 1, "the rest": 4}, "shares_within_0.3_eV_of_the_conduction_band_bottom_percent": {"Fe 3d": 90, "O 2p": 8, "Mn 3d": 1, "the rest": 1}, "shares_of_the_highest_filled_state_percent": {"Mn 3d": 54, "O 2p": 40, "Fe 3d": 1, "P 3p": 1, "the rest": 3}, "shares_of_the_lowest_empty_state_percent": {"Fe 3d": 91, "O 2p": 6, "Mn 3d": 1, "P 3p": 1, "the rest": 1}, "other_spins_edge_below_the_valence_band_top_eV": 1.71, "other_spins_edge_above_the_conduction_band_bottom_eV": 3.1, "top_and_bottom_have_opposite_spins": false}, "ground_state": {"method": "r²SCAN+U", "program": "our DFT code", "energy_above_hull_meV_per_atom": 4, "magnetic_order": "ferrimagnetic"}, "run_times": {"this_property": ["Our DFT code, r²SCAN+U single point with density of states (40 atoms, 80 k-points, 490-point k-mesh for the density of states, spin-polarised): 14 min on 16 vCPUs (Intel Xeon)."]}}